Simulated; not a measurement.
{"formula": "Zr4RuIr3", "space_group": "I4/mmm", "property": "Mössbauer parameters", "of": {"nucleus": "99Ru"}, "method": {"name": "r²SCAN", "program": "dft", "known_error": "In our tests its isomer shifts missed 11 measured ones by 0.06 mm/s on average, of a range of 1.9."}, "notes": ["The parameters are for atoms at rest. Velocities are for the γ ray of 89.4 keV. The coupling is eQVzz, for the excited level's tabulated quadrupole moment Q of +231 mb (Stone, IAEA, INDC(NDS)-0833, 2021).", "The isomer shift is against Ru metal, from the density at the nucleus by a straight line that is fitted to the measured shifts of 11 sites. Four of those are complex ions, which we calculated in salts of our own choice. We haven't compared this nucleus's calculated couplings with measured ones.", "Spin–orbit coupling is left out, which can move the gradients at and beside Ir. In our tests it moved some heavy elements' by next to nothing, and Bi's in Bi₂Se₃ by over half."], "caution": "Some of these results are doubtful; see the notes after them.", "values": {"sites": {"Ru": {"isomer_shift_mm_per_s": -0.14, "quadrupole_coupling_mm_per_s": 0.08, "Vzz_1e21_V_per_m2": 1.0, "asymmetry": 0, "Vzz_axis": "along c"}}}, "structure": {"cell": {"a": 4.551, "c": 13.764}, "sites": [["Zr", "8g", 0, 0.5, 0.1244], ["Ru", "2a", 0, 0, 0], ["Ir", "2b", 0, 0, 0.5], ["Ir", "4e", 0, 0, 0.2353]], "relaxed_in": "r²SCAN", "starting_structure": "a calculated one from the Alexandria database"}, "ground_state": {"method": "r²SCAN", "program": "dft", "energy_above_hull_meV_per_atom": 82, "magnetic_order": "none"}, "notes_on_the_results": {"notes": ["At Ru, a coarser mesh of k-points changes the quadrupole coupling by 0.01 mm/s.", "By Löwdin's projections, Ru's d orbitals hold 7.46 electrons, and dxy + dx²−y² − (dxz + dyz)/2 − dz² is −0.02, with z along the axis of Vzz. These counts move charge from anions to cations, so they compare only between sites with like neighbours, and to about 0.03 electron. A positive imbalance makes Vzz more positive, but uneven p orbitals, which aren't counted, often outweigh it."]}, "run_times": {"this_property": ["r²SCAN single point with electric field gradients (8 atoms, 3,087 k-points): 19 s on 16 vCPUs (Intel Xeon).", "r²SCAN single point with electric field gradients (8 atoms, 1,600 k-points): 44 s on 4 vCPUs (Intel Xeon).", "r²SCAN single point (8 atoms, 800 k-points): 40 s on 4 vCPUs (Intel Xeon).", "Together these used 11 vCPU-minutes."]}}